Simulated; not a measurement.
{"formula": "NaLiHSiB3O8", "space_group": "P2_1/c", "property": "elastic stiffness", "method": {"name": "r²SCAN, from the stresses under strains of about 1% with the atoms relaxed, at 0 K", "program": "dft", "known_error": "In our tests of r²SCAN on semiconductors and insulators without moments, the bulk modulus was typically 6% from the measured one (167 crystals), and the shear modulus 4%, mostly too high (57)."}, "notes": ["The constants are the independent ones, in Voigt's notation, with x along a and y in the plane of a and b.", "The first three moduli are a polycrystal's, as Hill's means of Reuss's and Voigt's bounds, and they give the sound speeds and the Debye temperature. The hydrostatic bulk modulus is a single crystal's, in the limit of zero pressure. The minimum conductivity is Cahill's estimate of what vibrations alone would carry in the same solid fully disordered, at high temperature, and isn't the crystal's.", "An elastically stable crystal can still have unstable vibrations.", "The remaining notes are on the crystal's structure and ground state.", "The gap in r²SCAN is typically 20 to 30% too narrow, by our tests."], "values": {"bulk_modulus_GPa": 57.8, "shear_modulus_GPa": 37.7, "young_modulus_GPa": 92.8, "poisson_ratio": 0.23, "elastically_stable": true, "elastic_constants_GPa": {"C11": 125, "C12": 28.0, "C13": 11.2, "C22": 109, "C23": 42.5, "C33": 131, "C44": 33.8, "C55": 44.5, "C66": 30.0, "C15": 5.5, "C25": 3.8, "C35": 16.6, "C46": 12.5}, "density_g_per_cm3": 2.47, "hydrostatic_bulk_modulus_GPa": 56.9, "bulk_modulus_bounds_GPa": [56.9, 58.7], "shear_modulus_bounds_GPa": [34.8, 40.6], "universal_anisotropy_index": 0.87, "bulk_over_shear_modulus": 1.53, "young_moduli_along_x_y_z_GPa": [117, 90.5, 109], "linear_compressibilities_along_x_y_z_per_TPa": [6.42, 5.38, 5.78], "longitudinal_sound_speed_km_per_s": 6.62, "transverse_sound_speed_km_per_s": 3.91, "mean_sound_speed_km_per_s": 4.33, "debye_temperature_K": 601, "minimum_lattice_thermal_conductivity_W_per_m_K": 1.7}, "structure": {"cell": {"a": 6.743, "b": 13.808, "c": 7.671, "beta": 124.17}, "sites": [["Na", "4e", 0.028, 0.0081, 0.2451], ["Li", "4e", 0.4587, 0.1994, 0.1296], ["H", "4e", 0.3108, 0.6146, 0.0522], ["Si", "4e", 0.0429, 0.7477, 0.706], ["B", "4e", 0.233, 0.1514, 0.6864], ["B", "4e", 0.3181, 0.6502, 0.5813], ["B", "4e", 0.464, 0.0055, 0.7155], ["O", "4e", 0.029, 0.1536, 0.7101], ["O", "4e", 0.1239, 0.6581, 0.3581], ["O", "4e", 0.1868, 0.222, 0.5235], ["O", "4e", 0.248, 0.0513, 0.6206], ["O", "4e", 0.2743, 0.7159, 0.7069], ["O", "4e", 0.3184, 0.5467, 0.644], ["O", "4e", 0.4537, 0.1734, 0.8844], ["O", "4e", 0.4679, 0.591, 0.1645]], "relaxed_in": "r²SCAN", "starting_structure": "a measured one from the Crystallography Open Database"}, "ground_state": {"method": "r²SCAN", "program": "dft", "energy_above_hull_meV_per_atom": 0, "magnetic_order": "none"}, "run_times": {"this_property": ["r²SCAN relaxation in a fixed cell for the elastic constants, 9 runs (60 atoms, 40 k-points): from 28 s (4 steps) to 3.6 min (6 steps) on 16 vCPUs, summing to 13 min."]}}